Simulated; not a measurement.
{"formula": "Sr3Ta6Si4O26", "space_group": "P-62m", "property": "infrared spectrum", "method": {"name": "r²SCAN, from the harmonic vibrations at Γ and the Born charges", "program": "dft", "known_error": "In our tests of r²SCAN on 200 measured infrared and Raman lines of 41 crystals, half of the frequencies were within 1.6% and nine in ten within 7%, soft ones worst, but no intensity was compared with a measurement."}, "notes": ["By symmetry, the optical modes are 11A1′ + 17E″, seen in Raman spectra alone; 11A2″, seen in infrared spectra alone; 21E′, seen in both Raman and infrared spectra; and 7A1″ + 9A2′, seen in neither.", "Only a few kinds of bond are examined in naming a mode's motion, so it may also stretch others.", "The lines are at their harmonic, transverse frequencies. Stability away from Γ wasn't calculated. Intensities are areas, averaged over directions and for a mole of the formula as it's written. A relative one has the largest as 100, and is null where symmetry forbids the line. Brackets give the direction of the field that is absorbed. Only the main shares of the kinetic energy are given.", "The values leave out spin–orbit coupling.", "The remaining notes are on the crystal's structure and ground state.", "In a wide-gap oxide of Ti, V, Nb, Ta, Mo or W, the gap in r²SCAN is typically 0 to 15% below the measured edge of absorption, by our tests."], "values": {"infrared_active_lines": 32, "strongest_line_cm-1": 756, "its_intensity_km_per_mol": 11310, "total_intensity_km_per_mol": 57691, "highest_polar_longitudinal_frequency_cm-1": 1199, "lines": [{"frequency_cm-1": 44, "symmetry": "A2′", "relative_intensity": null, "raman_active": false, "kinetic_energy": "Sr 69%, O 23%"}, {"frequency_cm-1": 45, "symmetry": "E″", "relative_intensity": null, "raman_active": true, "kinetic_energy": "Ta 98%"}, {"frequency_cm-1": 64, "symmetry": "E′ (⊥ c)", "relative_intensity": 11, "raman_active": true, "kinetic_energy": "Sr 64%, O 29%"}, {"frequency_cm-1": 71, "symmetry": "E″", "relative_intensity": null, "raman_active": true, "kinetic_energy": "Ta 77%, O 18%"}, {"frequency_cm-1": 75, "symmetry": "E′ (⊥ c)", "relative_intensity": 0, "raman_active": true, "kinetic_energy": "Sr 89%"}, {"frequency_cm-1": 79, "symmetry": "A1′", "relative_intensity": null, "raman_active": true, "kinetic_energy": "Sr 97%"}, {"frequency_cm-1": 82, "symmetry": "E″", "relative_intensity": null, "raman_active": true, "kinetic_energy": "Sr 92%"}, {"frequency_cm-1": 83, "symmetry": "A2″ (∥ c)", "relative_intensity": 25, "raman_active": false, "kinetic_energy": "Ta 43%, Sr 30%, O 19%"}, {"frequency_cm-1": 89, "symmetry": "E′ (⊥ c)", "relative_intensity": 2, "raman_active": true, "kinetic_energy": "O 53%, Ta 26%"}, {"frequency_cm-1": 93, "symmetry": "A1″", "relative_intensity": null, "raman_active": false, "kinetic_energy": "O 81%, Ta 19%", "motion": "bends Si₂O₇ groups"}, {"frequency_cm-1": 100, "symmetry": "A2′", "relative_intensity": null, "raman_active": false, "kinetic_energy": "O 62%, Ta 31%", "motion": "turns Si₂O₇ groups"}, {"frequency_cm-1": 121, "symmetry": "E′ (⊥ c)", "relative_intensity": 4, "raman_active": true, "kinetic_energy": "O 70%, Ta 20%"}, {"frequency_cm-1": 128, "symmetry": "A2′", "relative_intensity": null, "raman_active": false, "kinetic_energy": "O 47%, Ta 39%"}, {"frequency_cm-1": 131, "symmetry": "A1″", "relative_intensity": null, "raman_active": false, "kinetic_energy": "Ta 66%, O 23%"}, {"frequency_cm-1": 139, "symmetry": "A2″ (∥ c)", "relative_intensity": 35, "raman_active": false, "kinetic_energy": "Sr 55%, O 36%"}, {"frequency_cm-1": 143, "symmetry": "E″", "relative_intensity": null, "raman_active": true, "kinetic_energy": "Ta 63%, O 28%"}, {"frequency_cm-1": 152, "symmetry": "A1′", "relative_intensity": null, "raman_active": true, "kinetic_energy": "O 74%, Ta 25%"}, {"frequency_cm-1": 158, "symmetry": "E′ (⊥ c)", "relative_intensity": 6, "raman_active": true, "kinetic_energy": "O 73%, Ta 20%"}, {"frequency_cm-1": 173, "symmetry": "A1″", "relative_intensity": null, "raman_active": false, "kinetic_energy": "O 59%, Si 27%", "motion": "shifts Si₂O₇ groups"}, {"frequency_cm-1": 182, "symmetry": "E′ (⊥ c)", "relative_intensity": 0, "raman_active": true, "kinetic_energy": "O 74%, Ta 20%"}, {"frequency_cm-1": 183, "symmetry": "A1′", "relative_intensity": null, "raman_active": true, "kinetic_energy": "Ta 65%, O 34%"}, {"frequency_cm-1": 188, "symmetry": "A2″ (∥ c)", "relative_intensity": 2, "raman_active": false, "kinetic_energy": "Ta 52%, O 44%"}, {"frequency_cm-1": 214, "symmetry": "E″", "relative_intensity": null, "raman_active": true, "kinetic_energy": "O 85%"}, {"frequency_cm-1": 226, "symmetry": "E′ (⊥ c)", "relative_intensity": 33, "raman_active": true, "kinetic_energy": "O 76%, Ta 18%"}, {"frequency_cm-1": 233, "symmetry": "A2″ (∥ c)", "relative_intensity": 3, "raman_active": false, "kinetic_energy": "O 74%, Ta 19%", "motion": "bends Si₂O₇ groups"}, {"frequency_cm-1": 239, "symmetry": "A1′", "relative_intensity": null, "raman_active": true, "kinetic_energy": "O 92%", "motion": "turns Si₂O₇ groups"}, {"frequency_cm-1": 239, "symmetry": "E′ (⊥ c)", "relative_intensity": 5, "raman_active": true, "kinetic_energy": "O 90%"}, {"frequency_cm-1": 245, "symmetry": "A2′", "relative_intensity": null, "raman_active": false, "kinetic_energy": "O 79%, Ta 15%"}, {"frequency_cm-1": 246, "symmetry": "E″", "relative_intensity": null, "raman_active": true, "kinetic_energy": "O 85%"}, {"frequency_cm-1": 253, "symmetry": "E′ (⊥ c)", "relative_intensity": 0, "raman_active": true, "kinetic_energy": "O 64%, Ta 31%"}, {"frequency_cm-1": 270, "symmetry": "A2″ (∥ c)", "relative_intensity": 19, "raman_active": false, "kinetic_energy": "O 76%, Ta 19%"}, {"frequency_cm-1": 270, "symmetry": "A1′", "relative_intensity": null, "raman_active": true, "kinetic_energy": "O 53%, Ta 45%"}, {"frequency_cm-1": 272, "symmetry": "A2′", "relative_intensity": null, "raman_active": false, "kinetic_energy": "O 89%"}, {"frequency_cm-1": 279, "symmetry": "E″", "relative_intensity": null, "raman_active": true, "kinetic_energy": "O 83%"}, {"frequency_cm-1": 296, "symmetry": "E′ (⊥ c)", "relative_intensity": 28, "raman_active": true, "kinetic_energy": "O 74%, Ta 22%"}, {"frequency_cm-1": 300, "symmetry": "E″", "relative_intensity": null, "raman_active": true, "kinetic_energy": "O 88%", "motion": "bends Si₂O₇ groups"}, {"frequency_cm-1": 315, "symmetry": "E″", "relative_intensity": null, "raman_active": true, "kinetic_energy": "O 87%", "motion": "bends Si₂O₇ groups"}, {"frequency_cm-1": 316, "symmetry": "E′ (⊥ c)", "relative_intensity": 1, "raman_active": true, "kinetic_energy": "O 97%"}, {"frequency_cm-1": 320, "symmetry": "E′ (⊥ c)", "relative_intensity": 16, "raman_active": true, "kinetic_energy": "O 73%, Ta 26%"}, {"frequency_cm-1": 373, "symmetry": "E′ (⊥ c)", "relative_intensity": 3, "raman_active": true, "kinetic_energy": "O 93%"}, {"frequency_cm-1": 384, "symmetry": "E″", "relative_intensity": null, "raman_active": true, "kinetic_energy": "O 81%"}, {"frequency_cm-1": 387, "symmetry": "A1′", "relative_intensity": null, "raman_active": true, "kinetic_energy": "O 84%"}, {"frequency_cm-1": 393, "symmetry": "A2′", "relative_intensity": null, "raman_active": false, "kinetic_energy": "O 88%", "motion": "bends Si₂O₇ groups"}, {"frequency_cm-1": 393, "symmetry": "E′ (⊥ c)", "relative_intensity": 7, "raman_active": true, "kinetic_energy": "O 72%, Si 16%"}, {"frequency_cm-1": 394, "symmetry": "A1′", "relative_intensity": null, "raman_active": true, "kinetic_energy": "O 77%, Ta 22%"}, {"frequency_cm-1": 403, "symmetry": "A2″ (∥ c)", "relative_intensity": 1, "raman_active": false, "kinetic_energy": "O 94%"}, {"frequency_cm-1": 427, "symmetry": "A1′", "relative_intensity": null, "raman_active": true, "kinetic_energy": "O 73%, Ta 18%"}, {"frequency_cm-1": 429, "symmetry": "E′ (⊥ c)", "relative_intensity": 0, "raman_active": true, "kinetic_energy": "O 96%"}, {"frequency_cm-1": 437, "symmetry": "E′ (⊥ c)", "relative_intensity": 1, "raman_active": true, "kinetic_energy": "O 90%", "motion": "bends Si₂O₇ groups"}, {"frequency_cm-1": 438, "symmetry": "A1′", "relative_intensity": null, "raman_active": true, "kinetic_energy": "O 97%"}, {"frequency_cm-1": 494, "symmetry": "A2″ (∥ c)", "relative_intensity": 49, "raman_active": false, "kinetic_energy": "O 62%, Si 36%", "motion": "bends Si₂O₇ groups"}, {"frequency_cm-1": 501, "symmetry": "A1″", "relative_intensity": null, "raman_active": false, "kinetic_energy": "O 62%, Si 37%", "motion": "bends Si₂O₇ groups"}, {"frequency_cm-1": 508, "symmetry": "E″", "relative_intensity": null, "raman_active": true, "kinetic_energy": "O 57%, Si 42%", "motion": "bends Si₂O₇ groups"}, {"frequency_cm-1": 518, "symmetry": "E″", "relative_intensity": null, "raman_active": true, "kinetic_energy": "O 63%, Si 32%", "motion": "bends Si₂O₇ groups"}, {"frequency_cm-1": 525, "symmetry": "E′ (⊥ c)", "relative_intensity": 1, "raman_active": true, "kinetic_energy": "O 56%, Si 42%", "motion": "bends Si₂O₇ groups"}, {"frequency_cm-1": 551, "symmetry": "E″", "relative_intensity": null, "raman_active": true, "kinetic_energy": "O 93%", "motion": "stretches Ta–O"}, {"frequency_cm-1": 555, "symmetry": "E′ (⊥ c)", "relative_intensity": 3, "raman_active": true, "kinetic_energy": "O 66%, Si 28%", "motion": "bends Si₂O₇ groups"}, {"frequency_cm-1": 567, "symmetry": "A2″ (∥ c)", "relative_intensity": 65, "raman_active": false, "kinetic_energy": "O 98%", "motion": "stretches Ta–O"}, {"frequency_cm-1": 627, "symmetry": "A1″", "relative_intensity": null, "raman_active": false, "kinetic_energy": "O 99%", "motion": "stretches Ta–O"}, {"frequency_cm-1": 633, "symmetry": "E″", "relative_intensity": null, "raman_active": true, "kinetic_energy": "O 98%", "motion": "stretches Ta–O"}, {"frequency_cm-1": 644, "symmetry": "A2′", "relative_intensity": null, "raman_active": false, "kinetic_energy": "O 99%", "motion": "stretches Ta–O"}, {"frequency_cm-1": 724, "symmetry": "A2′", "relative_intensity": null, "raman_active": false, "kinetic_energy": "Si 67%, O 33%", "motion": "stretches Si–O symmetrically"}, {"frequency_cm-1": 739, "symmetry": "A1′", "relative_intensity": null, "raman_active": true, "kinetic_energy": "Si 66%, O 33%", "motion": "stretches Si–O symmetrically"}, {"frequency_cm-1": 756, "symmetry": "E′ (⊥ c)", "relative_intensity": 100, "raman_active": true, "kinetic_energy": "O 90%", "motion": "stretches Ta–O"}, {"frequency_cm-1": 861, "symmetry": "E″", "relative_intensity": null, "raman_active": true, "kinetic_energy": "O 83%, Si 17%", "motion": "stretches Ta–O"}, {"frequency_cm-1": 890, "symmetry": "A2″ (∥ c)", "relative_intensity": 0, "raman_active": false, "kinetic_energy": "O 96%", "motion": "stretches Ta–O"}, {"frequency_cm-1": 917, "symmetry": "E″", "relative_intensity": null, "raman_active": true, "kinetic_energy": "O 64%, Si 35%", "motion": "stretches Si–O antisymmetrically"}, {"frequency_cm-1": 924, "symmetry": "E′ (⊥ c)", "relative_intensity": 52, "raman_active": true, "kinetic_energy": "O 64%, Si 36%", "motion": "stretches Si–O antisymmetrically"}, {"frequency_cm-1": 943, "symmetry": "A1″", "relative_intensity": null, "raman_active": false, "kinetic_energy": "O 92%", "motion": "stretches Si–O symmetrically"}, {"frequency_cm-1": 1005, "symmetry": "A2″ (∥ c)", "relative_intensity": 2, "raman_active": false, "kinetic_energy": "O 97%", "motion": "stretches Si–O symmetrically"}, {"frequency_cm-1": 1009, "symmetry": "A2′", "relative_intensity": null, "raman_active": false, "kinetic_energy": "O 80%, Si 20%", "motion": "stretches Si–O symmetrically"}, {"frequency_cm-1": 1032, "symmetry": "A1′", "relative_intensity": null, "raman_active": true, "kinetic_energy": "O 81%, Si 19%", "motion": "stretches Si–O symmetrically"}, {"frequency_cm-1": 1035, "symmetry": "E″", "relative_intensity": null, "raman_active": true, "kinetic_energy": "O 84%, Si 16%", "motion": "stretches Ta–O"}, {"frequency_cm-1": 1037, "symmetry": "E′ (⊥ c)", "relative_intensity": 14, "raman_active": true, "kinetic_energy": "O 74%, Si 25%", "motion": "stretches Si–O antisymmetrically"}, {"frequency_cm-1": 1148, "symmetry": "A1″", "relative_intensity": null, "raman_active": false, "kinetic_energy": "O 83%, Si 17%", "motion": "stretches Si–O antisymmetrically"}, {"frequency_cm-1": 1158, "symmetry": "A2″ (∥ c)", "relative_intensity": 22, "raman_active": false, "kinetic_energy": "O 82%, Si 18%", "motion": "stretches Si–O antisymmetrically"}]}, "structure": {"cell": {"a": 8.932, "c": 7.633}, "sites": [["Sr", "3f", 0.3993, 0, 0], ["Ta", "6i", 0.7616, 0, 0.255], ["Si", "4h", "1/3", "2/3", 0.2891], ["O", "2d", "1/3", "2/3", 0.5], ["O", "3f", 0.7848, 0, 0], ["O", "3g", 0.713, 0, 0.5], ["O", "6i", 0.187, 0, 0.2713], ["O", "12l", 0.1774, 0.6868, 0.2061]], "relaxed_in": "r²SCAN", "starting_structure": "a measured one from the Crystallography Open Database"}, "ground_state": {"method": "r²SCAN", "program": "dft", "energy_above_hull_meV_per_atom": 5, "magnetic_order": "none"}, "notes_on_the_results": {"notes": ["The Born charges, as means over directions and each element's atoms, are 2.57 for Sr, 7.23 for Ta, 3.87 for Si and −2.56 for O. A line's dipole needn't follow from the mean Born charges, since their principal values run from 5.91 to 8.95 for Ta and from −7.00 to −0.96 for O."]}, "run_times": {"this_property": ["r²SCAN DFPT Γ-point phonons, permittivity and Born charges with their ground state (39 atoms, 3×3×3 k-mesh, further k-points of its own for the field's response): 2.7 min on 16 vCPUs (AMD EPYC)."]}}